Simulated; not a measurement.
{"case": "Br as an interstitial at the interface of GaAs on Ge(001)", "method": "The results below are calculated by density functional theory, and not measured. Each follows the name of its functional. The learned potential PET-MAD relaxed 146 starting structures. From its lowest, the roomiest holes, forms found in other regions and displacements of the best, r²SCAN in our DFT code (PAW, 500 eV, Gaussian smearing of 0.1 eV) relaxed 44 to 0.02 eV/Å on a shifted 3×3 k-mesh, and gave the listed sites' values on 7×7. The cell keeps the clean superlattice's size. HSE06, also in our DFT code, ran on the whole cell at r²SCAN's structures. Its value is its difference from r²SCAN on 2×2, added to r²SCAN's. Taking that on 2×2 with another shift instead moves the energies and shifts that are given by up to 0.01 eV. Band edges are the bulk crystal's in the same functional, placed in the cell by the potential at its atoms. A site has spin only where a moment is given. Nothing has spin–orbit coupling.", "check_against_measurements": "Eight partition energies, of B, P and As between Si or Ge and SiGe and of Be and Zn at junctions on GaAs and InP, were compared with values worked out from measured concentrations, after scaling to the measured alloy where that differed. r²SCAN had the preferred side right in all eight and missed them by 0.05 eV (root mean square), and HSE06 by 0.07 eV, against 0.12 eV for guessing no preference. Arsenic was tested only against Ge, and the values on Si are means over two ordered alloys, of which that with 25% Ge gave P no preference. No measurement tested the segregation energies to the interface itself, the shifts, the offsets, any interstitial, any other dopant or host, or any other sort of junction.", "numerical_checks": "In 13 cases at such junctions, r²SCAN single points in VASP came within 0.02 eV of our DFT code's for one segregation energy each and any shift, and a finer k-mesh moved those by up to 0.02 eV. A longer search found no lower site for that energy. In eight more, with Li, Na, Cu, Br, Tl, Pb, Sc and Cd, r²SCAN in VASP came within 0.03 eV.", "limits": "This is one ordered interface at 0 K, with one dopant atom in each cell. It has no steps, dislocations, vacancies, clusters or second phases, which can dominate a real sample, and nothing tests whether so much of the dopant would dissolve.", "interface": "Calculated figures here are r²SCAN's, unless another method is named. The cell is a coherent (001) superlattice of 28 Å of Ge and 28 Å of GaAs, in the diamond and zinc-blende structures, at r²SCAN's lattice constant of Ge (a = 5.676 Å). The GaAs is stretched by 0.2% in the plane. Each interface has one plane of Ge and Ga in a chequered pattern, between a plane of Ge and one of As, which keeps it neutral. In r²SCAN the clean cell has a gap of only 0.23 eV on a k-mesh through Γ, so a small shift of the bands can move charge between the layers. The atoms and the period were relaxed in r²SCAN from the ideal lattice's sites. No other arrangement was tried, and there are no dislocations.", "definitions": "The segregation energy is that of the cell with Br on the lowest site found at the interface, less that with it on the lowest found in one side's interior, both as an interstitial. It is negative where the dopant prefers the interface, which reaches from about 3.5 Å under the boundary to 3.6 Å over it. The boundary is the height at which Ge, below, meets GaAs. The energies in sites count from that lowest site at the interface. Every cell is neutral and has one dopant, so in an interior too the dopants form a sheet. Its carriers can pass to the other side, 1 to 2 nm away, so that reference isn't a bulk crystal's at a set Fermi level. The shift is the rise that the dopant gives to the bands of GaAs against those of Ge, from the electrostatic potential at each side's deep atoms, followed along its slope to the boundary. Only one of the cell's two interfaces is doped. An offset is the edge of GaAs less that of Ge. Br was also tried in place of Ge, with DFT only where the potential put that near the lowest. Sites that replace different atoms are compared at the chemical potentials that the crystals Ge and GaAs set. It wasn't tried in place of Ga or As, where it may lie lower.", "warnings": ["There is no value at a lower density, so how far the results are from a lone dopant's is untested.", "Some of these results are doubtful; see the notes after them."], "dopant_density_in_1e14_per_cm2": 1.55, "segregation_energy_eV": {"from the interior of Ge": {"r2SCAN": null, "HSE06": null}, "from the interior of GaAs": {"r2SCAN": null, "HSE06": null}}, "band_offset_shift_eV": {"r2SCAN": null, "HSE06": null}, "lowest_site_at_the_interface": {"relaxed_in": "r2SCAN", "place": "the interface", "sort": "as an interstitial", "height_over_the_boundary_A": 0.1, "neighbours": "2 Ge at 2.44 to 2.84 Å and 1 Ga at 2.45 Å", "largest_move_of_another_atom_A": 0.9}, "partition_energy_eV": {"inside GaAs less inside Ge": {"r2SCAN": null, "HSE06": null}}, "band_offsets_eV": {"r2SCAN": {"clean": {"valence": -0.75, "conduction": -0.16}}, "HSE06": {"clean": {"valence": -0.8, "conduction": -0.23}}}, "sites": [{"relaxed_in": "r2SCAN", "place": "the interior of Ge", "sort": "as an interstitial", "height_over_the_boundary_A": -15.6, "neighbours": "3 Ge at 2.46 to 2.83 Å", "largest_move_of_another_atom_A": 1.0, "counts_as_the_interface": false, "energy_eV": {"r2SCAN": 0.07}}, {"relaxed_in": "r2SCAN", "place": "the interior of Ge", "sort": "as an interstitial", "height_over_the_boundary_A": -14.1, "neighbours": "3 Ge at 2.46 to 2.83 Å", "largest_move_of_another_atom_A": 1.0, "counts_as_the_interface": false, "energy_eV": {"r2SCAN": 0.07, "HSE06": 0.05}}, {"relaxed_in": "r2SCAN", "place": "the interface", "sort": "as an interstitial", "height_over_the_boundary_A": -2.4, "neighbours": "9 Ge at 2.53 to 3.03 Å", "counts_as_the_interface": true, "energy_eV": {"r2SCAN": 1.49}, "band_offset_shift_eV": {"r2SCAN": null}}, {"relaxed_in": "r2SCAN", "place": "the second atomic layer of Ge", "sort": "in place of Ge", "height_over_the_boundary_A": -2.1, "neighbours": "1 Ga at 2.63 Å and 2 Ge at 2.79 Å", "replaces_atom": 73, "moved_off_that_site_A": 0.9, "moment_muB": {"r2SCAN": null}, "counts_as_the_interface": true, "energy_eV": {"r2SCAN": null}, "band_offset_shift_eV": {"r2SCAN": null}}, {"relaxed_in": "r2SCAN", "place": "the interface", "sort": "as an interstitial", "height_over_the_boundary_A": 0.1, "neighbours": "2 Ge at 2.44 to 2.84 Å and 1 Ga at 2.45 Å", "largest_move_of_another_atom_A": 0.9, "counts_as_the_interface": true, "energy_eV": {"r2SCAN": 0.0, "HSE06": 0.0}, "band_offset_shift_eV": {"r2SCAN": null, "HSE06": null}}, {"relaxed_in": "r2SCAN", "place": "the interface", "sort": "as an interstitial", "height_over_the_boundary_A": 3.0, "neighbours": "2 Ga at 2.35 to 2.82 Å and 1 As at 2.68 Å", "largest_move_of_another_atom_A": 1.1, "moment_muB": {"r2SCAN": null}, "counts_as_the_interface": true, "energy_eV": {"r2SCAN": null}, "band_offset_shift_eV": {"r2SCAN": null}}, {"relaxed_in": "r2SCAN", "place": "the interior of GaAs", "sort": "as an interstitial", "height_over_the_boundary_A": 11.5, "neighbours": "2 Ga at 2.34 to 2.76 Å and 1 As at 2.65 Å", "largest_move_of_another_atom_A": 1.2, "moment_muB": {"r2SCAN": null}, "counts_as_the_interface": false, "energy_eV": {"r2SCAN": null}}], "change_in_an_electrons_potential_energy": {"about": "In r²SCAN, with the dopant on that lowest site: the median over the other atoms in slices of 4 Å, against the deep atoms of Ge.", "height_over_the_boundary_A": [-25, -22, -18, -14, -10, -6, -2, 2, 6, 10, 14, 18, 22, 26, 28], "eV": [0.02, 0.01, 0.01, 0.0, -0.01, -0.04, -0.11, 0.01, 0.04, 0.04, 0.04, 0.03, 0.02, 0.02, 0.02]}, "why_null": ["For r²SCAN's segregation energy from Ge, HSE06's segregation energy from Ge, r²SCAN's segregation energy from GaAs, HSE06's segregation energy from GaAs, r²SCAN's shift, HSE06's shift and a shift in sites: the low forms of this sort at the interface all bond across the cell, and the site that is left lies so far above them that it may not be a lone dopant's lowest.", "For r²SCAN's partition energy and HSE06's partition energy: the low forms of this sort in the interior of GaAs all bond across the cell, and the site that is left lies so far above them that it may not be a lone dopant's lowest.", "For an energy in sites and a shift in sites: a run gave no sound result.", "For a shift in sites: the doped cell has a partly filled band or bent bands, so that the shift depends on where it's read."], "structures": {"about": "Cartesian positions in Å, both relaxed in r²SCAN. The doped one has the lowest site at the interface, and began as a form that had been found in another region. Atoms count from 1.", "cell": [[8.0271, 0.0, 0.0], [0.0, 8.0271, 0.0], [0.0, 0.0, 56.6825]], "boundary_z": 27.61, "clean": ["Ge 1.981 0.001 0.694", "Ge 5.995 4.014 0.694", "Ge 6.045 0.001 0.694", "Ge 2.031 4.014 0.694", "Ge 2.006 2.007 2.114", "Ge 6.020 6.021 2.114", "Ge 2.006 6.021 2.114", "Ge 6.020 2.007 2.114", "Ge 4.013 2.020 3.535", "Ge -0.001 6.034 3.535", "Ge 4.013 6.009 3.535", "Ge -0.001 1.995 3.535", "Ge -0.001 0.001 4.963", "Ge 4.013 4.015 4.963", "Ge 4.013 0.001 4.942", "Ge -0.001 4.015 4.942", "Ge 2.011 0.001 6.373", "Ge 6.024 4.015 6.373", "Ge 6.015 0.001 6.373", "Ge 2.001 4.015 6.373", "Ge 2.006 2.008 7.792", "Ge 6.020 6.022 7.792", "Ge 2.006 6.022 7.792", "Ge 6.020 2.008 7.792", "Ge 4.013 2.010 9.212", "Ge -0.001 6.024 9.212", "Ge 4.013 6.020 9.212", "Ge -0.001 2.007 9.212", "Ge -0.001 0.002 10.633", "Ge 4.013 4.015 10.633", "Ge 4.013 0.002 10.630", "Ge -0.001 4.015 10.630", "Ge 2.006 0.002 12.051", "Ge 6.020 4.015 12.051", "Ge 6.019 0.002 12.051", "Ge 2.005 4.015 12.052", "Ge 2.006 2.009 13.471", "Ge 6.019 6.022 13.471", "Ge 2.006 6.022 13.471", "Ge 6.019 2.009 13.471", "Ge 4.013 2.008 14.891", "Ge -0.001 6.021 14.891", "Ge 4.013 6.023 14.891", "Ge -0.001 2.009 14.891", "Ge -0.001 0.002 16.309", "Ge 4.013 4.015 16.309", "Ge 4.013 0.002 16.312", "Ge -0.001 4.015 16.312", "Ge 2.004 0.002 17.730", "Ge 6.017 4.015 17.730", "Ge 6.021 0.002 17.730", "Ge 2.008 4.015 17.730", "Ge 2.006 2.008 19.150", "Ge 6.019 6.022 19.150", "Ge 2.006 6.022 19.150", "Ge 6.019 2.008 19.150", "Ge 4.013 2.003 20.569", "Ge -0.001 6.017 20.569", "Ge 4.013 6.026 20.569", "Ge -0.001 2.013 20.569", "Ge -0.001 0.001 21.979", "Ge 4.013 4.015 21.979", "Ge 4.012 0.001 22.000", "Ge -0.001 4.015 22.000", "Ge 1.993 0.001 23.407", "Ge 6.007 4.014 23.407", "Ge 6.032 0.001 23.407", "Ge 2.018 4.014 23.407", "Ge 2.006 2.007 24.828", "Ge 6.019 6.021 24.828", "Ge 2.006 6.021 24.828", "Ge 6.019 2.007 24.828", "Ge 4.012 2.032 26.247", "Ge -0.001 6.046 26.247", "Ge 4.012 5.996 26.247", "Ge -0.001 1.982 26.247", "Ga -0.001 0.000 27.627", "Ga 4.013 4.014 27.627", "Ge 4.013 0.000 27.606", "Ge -0.001 4.014 27.606", "As 2.015 0.000 29.082", "As 6.029 4.013 29.082", "As 6.010 0.000 29.082", "As 1.997 4.013 29.082", "Ga 2.006 2.007 30.497", "Ga 6.020 6.020 30.497", "Ga 2.006 6.020 30.497", "Ga 6.019 2.006 30.497", "As 4.013 2.020 31.912", "As -0.001 6.034 31.912", "As 4.013 6.005 31.911", "As -0.001 1.992 31.912", "Ga -0.001 -0.001 33.339", "Ga 4.013 4.013 33.339", "Ga 4.013 -0.001 33.315", "Ga -0.001 4.013 33.315", "As 2.012 -0.001 34.741", "As 6.025 4.013 34.741", "As 6.014 -0.001 34.741", "As 2.001 4.013 34.741", "Ga 2.006 2.006 36.155", "Ga 6.020 6.019 36.155", "Ga 2.006 6.019 36.155", "Ga 6.020 2.006 36.155", "As 4.013 2.007 37.570", "As -0.001 6.021 37.570", "As 4.013 6.017 37.570", "As -0.001 2.004 37.570", "Ga 0.000 -0.001 38.985", "Ga 4.013 4.012 38.985", "Ga 4.013 -0.001 38.982", "Ga 0.000 4.012 38.982", "As 2.007 -0.001 40.398", "As 6.020 4.012 40.398", "As 6.019 -0.001 40.398", "As 2.006 4.012 40.398", "Ga 2.007 2.005 41.812", "Ga 6.020 6.019 41.812", "Ga 2.007 6.019 41.812", "Ga 6.020 2.005 41.812", "As 4.013 2.005 43.226", "As 0.000 6.018 43.226", "As 4.013 6.019 43.226", "As 0.000 2.006 43.226", "Ga 0.000 -0.001 44.639", "Ga 4.013 4.012 44.639", "Ga 4.013 -0.002 44.641", "Ga 0.000 4.012 44.641", "As 2.005 -0.001 46.054", "As 6.019 4.012 46.054", "As 6.022 -0.001 46.054", "As 2.008 4.012 46.054", "Ga 2.007 2.005 47.468", "Ga 6.020 6.019 47.468", "Ga 2.007 6.019 47.468", "Ga 6.020 2.005 47.468", "As 4.013 2.000 48.882", "As 0.000 6.014 48.882", "As 4.013 6.025 48.882", "As 0.000 2.011 48.882", "Ga 0.000 -0.001 50.284", "Ga 4.013 4.013 50.284", "Ga 4.013 -0.001 50.309", "Ga 0.000 4.013 50.309", "As 1.992 -0.001 51.712", "As 6.006 4.013 51.712", "As 6.034 -0.001 51.712", "As 2.021 4.013 51.712", "Ga 2.006 2.006 53.127", "Ga 6.020 6.020 53.127", "Ga 2.006 6.020 53.127", "Ga 6.020 2.006 53.127", "As 4.013 1.998 54.542", "As 0.000 6.011 54.542", "As 4.013 6.029 54.542", "As 0.000 2.016 54.542", "Ga 0.000 0.000 55.997", "Ga 4.013 4.014 55.997", "Ge 4.013 0.000 56.018", "Ge 0.000 4.014 56.018"], "doped": ["Ge 1.981 0.000 0.678", "Ge 5.995 4.014 0.678", "Ge 6.044 0.000 0.678", "Ge 2.030 4.014 0.678", "Ge 2.005 2.006 2.090", "Ge 6.019 6.020 2.090", "Ge 2.005 6.020 2.090", "Ge 6.019 2.006 2.090", "Ge 4.012 2.015 3.502", "Ge -0.001 6.028 3.504", "Ge 4.012 6.003 3.503", "Ge -0.001 1.990 3.504", "Ge -0.001 -0.006 4.925", "Ge 4.012 4.008 4.923", "Ge 4.012 -0.006 4.902", "Ge -0.001 4.008 4.903", "Ge 2.011 -0.009 6.326", "Ge 6.023 4.004 6.326", "Ge 6.013 -0.009 6.326", "Ge 2.001 4.004 6.326", "Ge 2.006 1.996 7.738", "Ge 6.017 6.009 7.737", "Ge 2.007 6.009 7.737", "Ge 6.018 1.996 7.738", "Ge 4.012 1.994 9.152", "Ge -0.002 6.008 9.146", "Ge 4.012 6.004 9.151", "Ge -0.002 1.990 9.148", "Ge -0.002 -0.017 10.559", "Ge 4.012 3.998 10.566", "Ge 4.012 -0.016 10.563", "Ge -0.002 3.999 10.556", "Ge 2.002 -0.021 11.973", "Ge 6.023 3.994 11.973", "Ge 6.022 -0.021 11.973", "Ge 2.001 3.994 11.973", "Ge 1.999 1.986 13.383", "Ge 6.023 5.999 13.387", "Ge 2.001 5.999 13.387", "Ge 6.025 1.985 13.383", "Ge 4.012 1.981 14.781", "Ge -0.002 5.994 14.809", "Ge 4.012 5.995 14.792", "Ge -0.002 1.982 14.807", "Ge -0.002 -0.026 16.222", "Ge 4.012 3.981 16.193", "Ge 4.012 -0.022 16.195", "Ge -0.002 3.986 16.226", "Ge 2.018 -0.028 17.620", "Ge 6.001 3.978 17.622", "Ge 6.005 -0.028 17.620", "Ge 2.022 3.977 17.621", "Ge 2.021 1.973 19.041", "Ge 5.991 5.988 19.025", "Ge 2.032 5.987 19.024", "Ge 6.002 1.973 19.042", "Ge 4.011 1.966 20.488", "Ge -0.002 5.960 20.375", "Ge 4.011 5.990 20.488", "Ge -0.002 1.958 20.424", "Ge -0.002 -0.086 21.784", "Ge 4.011 3.977 21.906", "Ge 4.011 -0.035 21.931", "Ge -0.002 3.980 21.811", "Ge 1.929 -0.033 23.276", "Ge 6.060 3.987 23.274", "Ge 6.093 -0.034 23.275", "Ge 1.963 3.988 23.274", "Ge 1.903 1.994 24.698", "Ge 6.077 5.983 24.719", "Ge 1.946 5.983 24.720", "Ge 6.117 1.992 24.696", "Ge 4.010 1.122 25.622", "Ge -0.002 6.050 26.227", "Ge 4.012 5.456 25.931", "Ge -0.004 1.968 26.285", "Ga -0.002 -0.030 27.679", "Ga 4.013 4.689 28.185", "Ge 4.013 -0.560 27.669", "Ge -0.002 4.057 27.647", "As 1.988 -0.047 29.160", "As 6.162 4.178 29.307", "As 6.037 -0.047 29.162", "As 1.863 4.177 29.305", "Ga 2.007 2.021 30.541", "Ga 6.131 6.139 30.739", "Ga 1.896 6.139 30.736", "Ga 6.020 2.021 30.542", "As 4.013 2.057 31.968", "As 0.000 6.112 32.222", "As 4.013 6.059 32.011", "As 0.000 2.023 31.988", "Ga 0.000 0.117 33.532", "Ga 4.013 4.050 33.415", "Ga 4.013 0.053 33.409", "Ga 0.000 4.008 33.460", "As 2.036 0.066 34.871", "As 6.007 4.036 34.848", "As 5.990 0.066 34.871", "As 2.019 4.036 34.849", "Ga 2.027 2.056 36.286", "Ga 6.015 6.058 36.245", "Ga 2.011 6.058 36.245", "Ga 5.999 2.056 36.285", "As 4.013 2.052 37.705", "As -0.001 6.057 37.650", "As 4.013 6.053 37.663", "As -0.001 2.046 37.666", "Ga -0.001 0.033 39.066", "Ga 4.013 4.062 39.092", "Ga 4.013 0.027 39.080", "Ga -0.001 4.054 39.069", "As 2.002 0.028 40.480", "As 6.025 4.051 40.485", "As 6.024 0.028 40.480", "As 2.001 4.051 40.485", "Ga 2.004 2.037 41.883", "Ga 6.024 6.053 41.893", "Ga 2.002 6.053 41.892", "Ga 6.022 2.037 41.884", "As 4.013 2.033 43.289", "As 0.000 6.048 43.301", "As 4.013 6.049 43.293", "As -0.001 2.034 43.293", "Ga -0.001 0.028 44.701", "Ga 4.013 4.039 44.695", "Ga 4.013 0.027 44.699", "Ga -0.001 4.038 44.702", "As 2.006 0.023 46.106", "As 6.017 4.034 46.105", "As 6.020 0.023 46.106", "As 2.009 4.034 46.105", "Ga 2.007 2.028 47.512", "Ga 6.019 6.041 47.510", "Ga 2.007 6.041 47.510", "Ga 6.019 2.028 47.512", "As 4.013 2.018 48.918", "As -0.001 6.031 48.916", "As 4.013 6.042 48.917", "As -0.001 2.029 48.917", "Ga -0.001 0.015 50.309", "Ga 4.013 4.029 50.310", "Ga 4.013 0.015 50.336", "Ga -0.001 4.029 50.335", "As 1.991 0.011 51.730", "As 6.005 4.025 51.730", "As 6.034 0.011 51.730", "As 2.020 4.025 51.730", "Ga 2.006 2.016 53.135", "Ga 6.019 6.030 53.136", "Ga 2.006 6.030 53.136", "Ga 6.020 2.016 53.136", "As 4.013 2.002 54.542", "As -0.001 6.016 54.543", "As 4.013 6.035 54.543", "As -0.001 2.022 54.542", "Ga -0.001 0.004 55.989", "Ga 4.012 4.017 55.989", "Ge 4.012 0.004 56.011", "Ge -0.001 4.017 56.011", "Br 4.020 2.278 27.766"]}, "notes_on_the_results": {"warnings": ["A form of the main sites' sort that r²SCAN puts up to 0.9 eV lower was set aside, in which an atom beside Br bonds to one beside its copy in the next cell. Where such forms were tried in a wider cell of bulk-like Si, they didn't survive.", "The cell is so narrow that on a main site, in r²SCAN, Br presses one of its neighbours to 2.79 Å from one of its copy's, against 4.01 Å in the clean cell. So the results may be far from a lone dopant's.", "At the interface, r²SCAN on the relaxations' k-mesh put a site with Br in place of Ge 1.31 eV under the main one. It gave no result on the finer mesh, so the main values may not be those of the lowest site."]}, "run_times": ["r²SCAN relaxation in our DFT code, 45 runs (160 to 161 atoms): 316 to 1,424 s each on 16 vCPUs (AMD EPYC, Intel Xeon).", "search of the dopant's sites with the learned potential PET-MAD (160 atoms): 304 s on 16 vCPUs (AMD EPYC).", "r²SCAN single point in our DFT code, 7 runs (2 to 161 atoms): 6 to 415 s each on 16 vCPUs (AMD EPYC).", "r²SCAN relaxation in our DFT code, 8 runs (160 to 161 atoms): 391 to 2,830 s each on 32 vCPUs (AMD EPYC).", "r²SCAN single point in our DFT code, 10 runs (160 to 161 atoms): 237 to 842 s each on 32 vCPUs (AMD EPYC).", "run in our DFT code that needed a larger machine, 3 runs (160 to 161 atoms): 913 to 1,026 s each on 60 vCPUs (AMD EPYC, Intel Xeon).", "HSE06 single point in our DFT code, 2 runs (160 atoms): 139 to 155 s each on 32 vCPUs (AMD EPYC).", "HSE06 single point in our DFT code, 4 runs (161 atoms): 335 to 612 s each on 60 vCPUs (Intel Xeon).", "r²SCAN band edges of a bulk crystal in our DFT code, 4 runs (2 atoms): 4 to 8 s each on 16 vCPUs (AMD EPYC).", "HSE06 band edges of a bulk crystal in our DFT code, 2 runs (2 atoms): 6 to 7 s each on 16 vCPUs (AMD EPYC)."]}